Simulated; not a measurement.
{"material": "amorphous La₀.₆Ta₀.₄O₁.₉ on 4H-SiC", "family": "amorphous insulators on GaN and silicon carbide", "design": {"channel": "4H-SiC", "host": "La", "guest": "Ta", "share": 0.4, "nitrogen": 0}, "what": "one periodic stack of amorphous La₀.₆Ta₀.₄O₁.₉ and 4H-SiC(0001), with two interfaces", "formula": "La18Ta12C120H24O69Si120", "method": "Quenched from the melt with the learned potential PET-MAD, and partly relaxed in r²SCAN with the channel's inner planes held. The barriers use this stack's line-up, HSE06 edges for the channel, and dielectric-dependent PBE0 edges for the vibrating glass. The channel is two mirrored halves, whose backs are capped with hydrogen and face each other across a gap.", "check_against_measurements": {"summary": "Barriers for holes were compared with 18 photoemission values from three groups, mostly of simple oxides on GaN. A change of insulator within one group's values was 0.63 eV off, against 1.03 eV for predicting no change, but among the metal oxides alone it was hardly better than predicting no change. Barriers for electrons failed the same check (1.6 eV off, no better than no change), and oxynitrides, the interface's own dipole and the other properties are unchecked.", "properties": {"barrier for holes": {"bar": "missed, with an error in a change of 0.63 eV, where 0.5 was allowed and predicting no change gives 1.03", "least_change_taken_as_resolved": "0.65 eV"}}, "failed": {"barrier for electrons": "an error in a change of 1.63 eV, against a bar of 0.50 and 1.60 for predicting no change"}}, "known_limit": "Against 12 measured cases on GaN and SiC, ten of this method's conduction edges were within about 0.8 eV, as often high as low. MgO's was about 3 eV too low, and that of an oxide of Al and Ti 1.5 eV too high. So a change in the barrier for electrons between insulators was no better than predicting none.", "caveats": ["By our own rule, a cell is partly crystallised if its cations' strongest Bragg peak is over half a perfect crystal's. Glassy ones have 0.15 to 0.4 of it, and some lie between.", "The hybrid's gaps of these glasses can miss those of real films by about 2 eV either way. Silica's is 9.9 eV against a measured 8.9 (Afanas'ev and Stesmans, 2000), and MgO's barriers on GaN are 2.3 eV for holes and 0.1 for electrons, against a measured 1.2 and 2.8 (Supardan and colleagues, 2019)."], "quench_ps": 13.8, "partly_crystallised": false, "strongest_bragg_peak_of_the_cations": 0.364, "barriers_ev": {"electrons": 0.985, "holes": 1.752}, "r2scan_gap_at_one_k_point_ev": 2.809, "largest_force_left_ev_angstrom": 0.1, "structure_from_learned_potential": {"lattice_angstrom": [[9.228, 5.328, 0.0], [-9.228, 5.328, 0.0], [0.0, 0.0, 45.286]], "sites_fractional": [["Si", 0.9998, 0.499, 0.6067], ["Si", 0.1618, 0.8281, 0.6067], ["Si", 0.0026, 0.0009, 0.6053], ["Si", 0.1676, 0.3339, 0.6038], ["Si", 0.3334, 0.6678, 0.6045], ["Si", 0.336, 0.1697, 0.6072], ["Si", 0.5008, 0.5023, 0.6048], ["Si", 0.6652, 0.8336, 0.6045], ["Si", 0.5002, 0.9998, 0.6047], ["Si", 0.6658, 0.3318, 0.6049], ["Si", 0.8341, 0.6695, 0.6052], ["Si", 0.8349, 0.1669, 0.6037], ["C", 0.1648, 0.6646, 0.592], ["C", 0.3312, 0.9985, 0.5932], ["C", 0.1696, 0.1678, 0.5917], ["C", 0.3337, 0.5015, 0.5911], ["C", 0.4995, 0.8341, 0.5908], ["C", 0.5008, 0.334, 0.5916], ["C", 0.6676, 0.6686, 0.5912], ["C", 0.834, 0.9997, 0.5914], ["C", 0.6665, 0.166, 0.591], ["C", 0.8336, 0.5, 0.5924], ["C", 0.0011, 0.8337, 0.5911], ["C", 0.0002, 0.3347, 0.5911], ["Si", 0.1659, 0.6662, 0.5498], ["Si", 0.3324, 0.9996, 0.5503], ["Si", 0.1675, 0.1667, 0.5498], ["Si", 0.3334, 0.5003, 0.5494], ["Si", 0.4999, 0.8336, 0.5492], ["Si", 0.4999, 0.3332, 0.5497], ["Si", 0.6671, 0.6671, 0.5495], ["Si", 0.8334, 0.9997, 0.5495], ["Si", 0.6664, 0.1664, 0.5493], ["Si", 0.8335, 0.5, 0.5499], ["Si", 0.0004, 0.8334, 0.5496], ["Si", 1.0, 0.334, 0.5494], ["C", 0.1667, 0.5, 0.5358], ["C", 0.3333, 0.8333, 0.5358], ["C", 0.1667, 1.0, 0.5358], ["C", 0.3333, 0.3333, 0.5358], ["C", 0.5, 0.6667, 0.5358], ["C", 0.5, 0.1667, 0.5358], ["C", 0.6667, 0.5, 0.5358], ["C", 0.8333, 0.8333, 0.5358], ["C", 0.6667, 1.0, 0.5358], ["C", 0.8333, 0.3333, 0.5358], ["C", 0.0, 0.6667, 0.5358], ["C", 0.0, 0.1667, 0.5358], ["Si", 0.1667, 0.5, 0.4939], ["Si", 0.3333, 0.8333, 0.4939], ["Si", 0.1667, 1.0, 0.4939], ["Si", 0.3333, 0.3333, 0.4939], ["Si", 0.5, 0.6667, 0.4939], ["Si", 0.5, 0.1667, 0.4939], ["Si", 0.6667, 0.5, 0.4939], ["Si", 0.8333, 0.8333, 0.4939], ["Si", 0.6667, 1.0, 0.4939], ["Si", 0.8333, 0.3333, 0.4939], ["Si", 0.0, 0.6667, 0.4939], ["Si", 0.0, 0.1667, 0.4939], ["C", 0.1667, 0.6667, 0.48], ["C", 0.3333, 0.0, 0.48], ["C", 0.1667, 0.1667, 0.48], ["C", 0.3333, 0.5, 0.48], ["C", 0.5, 0.8333, 0.48], ["C", 0.5, 0.3333, 0.48], ["C", 0.6667, 0.6667, 0.48], ["C", 0.8333, 0.0, 0.48], ["C", 0.6667, 0.1667, 0.48], ["C", 0.8333, 0.5, 0.48], ["C", 0.0, 0.8333, 0.48], ["C", 0.0, 0.3333, 0.48], ["Si", 0.1667, 0.6667, 0.4383], ["Si", 0.3333, 0.0, 0.4383], ["Si", 0.1667, 0.1667, 0.4383], ["Si", 0.3333, 0.5, 0.4383], ["Si", 0.5, 0.8333, 0.4383], ["Si", 0.5, 0.3333, 0.4383], ["Si", 0.6667, 0.6667, 0.4383], ["Si", 0.8333, 0.0, 0.4383], ["Si", 0.6667, 0.1667, 0.4383], ["Si", 0.8333, 0.5, 0.4383], ["Si", 0.0, 0.8333, 0.4383], ["Si", 0.0, 0.3333, 0.4383], ["C", 1.0, 0.5, 0.4246], ["C", 0.1667, 0.8333, 0.4246], ["C", 0.0, 0.0, 0.4246], ["C", 0.1667, 0.3333, 0.4246], ["C", 0.3333, 0.6667, 0.4246], ["C", 0.3333, 0.1667, 0.4246], ["C", 0.5, 0.5, 0.4246], ["C", 0.6667, 0.8333, 0.4246], ["C", 0.5, 1.0, 0.4246], ["C", 0.6667, 0.3333, 0.4246], ["C", 0.8333, 0.6667, 0.4246], ["C", 0.8333, 0.1667, 0.4246], ["Si", 1.0, 0.5, 0.3827], ["Si", 0.1667, 0.8333, 0.3827], ["Si", 0.0, 0.0, 0.3827], ["Si", 0.1667, 0.3333, 0.3827], ["Si", 0.3333, 0.6667, 0.3827], ["Si", 0.3333, 0.1667, 0.3827], ["Si", 0.5, 0.5, 0.3827], ["Si", 0.6667, 0.8333, 0.3827], ["Si", 0.5, 1.0, 0.3827], ["Si", 0.6667, 0.3333, 0.3827], ["Si", 0.8333, 0.6667, 0.3827], ["Si", 0.8333, 0.1667, 0.3827], ["C", 0.1667, 0.6667, 0.3688], ["C", 0.3333, 0.0, 0.3688], ["C", 0.1667, 0.1667, 0.3688], ["C", 0.3333, 0.5, 0.3688], ["C", 0.5, 0.8333, 0.3688], ["C", 0.5, 0.3333, 0.3688], ["C", 0.6667, 0.6667, 0.3688], ["C", 0.8333, 0.0, 0.3688], ["C", 0.6667, 0.1667, 0.3688], ["C", 0.8333, 0.5, 0.3688], ["C", 0.0, 0.8333, 0.3688], ["C", 0.0, 0.3333, 0.3688], ["H", 0.1667, 0.6667, 0.3452], ["H", 0.3333, 0.0, 0.3452], ["H", 0.1667, 0.1667, 0.3452], ["H", 0.3333, 0.5, 0.3452], ["H", 0.5, 0.8333, 0.3452], ["H", 0.5, 0.3333, 0.3452], ["H", 0.6667, 0.6667, 0.3452], ["H", 0.8333, 0.0, 0.3452], ["H", 0.6667, 0.1667, 0.3452], ["H", 0.8333, 0.5, 0.3452], ["H", 0.0, 0.8333, 0.3452], ["H", 0.0, 0.3333, 0.3452], ["Si", 0.9978, 0.5073, 0.0017], ["Si", 0.1669, 0.8371, 0.0004], ["Si", 0.9963, 0.0001, 0.0003], ["Si", 0.1695, 0.3355, 0.0013], ["Si", 0.3297, 0.6681, 0.9978], ["Si", 0.3311, 0.1657, 0.0004], ["Si", 0.4988, 0.5004, 0.0011], ["Si", 0.6654, 0.8353, 0.0016], ["Si", 0.5027, 0.0018, 0.9967], ["Si", 0.6666, 0.336, 0.0006], ["Si", 0.8307, 0.6677, 0.0016], ["Si", 0.8388, 0.1742, 0.9987], ["C", 0.1676, 0.6715, 0.0139], ["C", 0.3362, 0.0021, 0.013], ["C", 0.1646, 0.1657, 0.014], ["C", 0.3341, 0.5035, 0.0137], ["C", 0.4975, 0.8345, 0.0126], ["C", 0.4978, 0.3326, 0.0139], ["C", 0.6643, 0.6673, 0.0146], ["C", 0.8332, 0.0041, 0.0138], ["C", 0.668, 0.1687, 0.0123], ["C", 0.8292, 0.5015, 0.0152], ["C", 0.9987, 0.8346, 0.0139], ["C", 0.0034, 0.3391, 0.0137], ["Si", 0.1675, 0.6679, 0.0556], ["Si", 0.3345, 0.0003, 0.0552], ["Si", 0.1661, 0.1662, 0.0559], ["Si", 0.3335, 0.5012, 0.0556], ["Si", 0.4989, 0.8336, 0.055], ["Si", 0.4996, 0.3329, 0.0558], ["Si", 0.666, 0.6665, 0.0562], ["Si", 0.8334, 0.0012, 0.0556], ["Si", 0.6667, 0.1665, 0.0549], ["Si", 0.8324, 0.5, 0.0563], ["Si", 0.9999, 0.8335, 0.0558], ["Si", 0.0005, 0.3341, 0.0556], ["C", 0.1667, 0.5, 0.0694], ["C", 0.3333, 0.8333, 0.0694], ["C", 0.1667, 1.0, 0.0694], ["C", 0.3333, 0.3333, 0.0694], ["C", 0.5, 0.6667, 0.0694], ["C", 0.5, 0.1667, 0.0694], ["C", 0.6667, 0.5, 0.0694], ["C", 0.8333, 0.8333, 0.0694], ["C", 0.6667, 1.0, 0.0694], ["C", 0.8333, 0.3333, 0.0694], ["C", 0.0, 0.6667, 0.0694], ["C", 0.0, 0.1667, 0.0694], ["Si", 0.1667, 0.5, 0.1112], ["Si", 0.3333, 0.8333, 0.1112], ["Si", 0.1667, 1.0, 0.1112], ["Si", 0.3333, 0.3333, 0.1112], ["Si", 0.5, 0.6667, 0.1112], ["Si", 0.5, 0.1667, 0.1112], ["Si", 0.6667, 0.5, 0.1112], ["Si", 0.8333, 0.8333, 0.1112], ["Si", 0.6667, 1.0, 0.1112], ["Si", 0.8333, 0.3333, 0.1112], ["Si", 0.0, 0.6667, 0.1112], ["Si", 0.0, 0.1667, 0.1112], ["C", 0.1667, 0.6667, 0.1251], ["C", 0.3333, 0.0, 0.1251], ["C", 0.1667, 0.1667, 0.1251], ["C", 0.3333, 0.5, 0.1251], ["C", 0.5, 0.8333, 0.1251], ["C", 0.5, 0.3333, 0.1251], ["C", 0.6667, 0.6667, 0.1251], ["C", 0.8333, 0.0, 0.1251], ["C", 0.6667, 0.1667, 0.1251], ["C", 0.8333, 0.5, 0.1251], ["C", 0.0, 0.8333, 0.1251], ["C", 0.0, 0.3333, 0.1251], ["Si", 0.1667, 0.6667, 0.1668], ["Si", 0.3333, 0.0, 0.1668], ["Si", 0.1667, 0.1667, 0.1668], ["Si", 0.3333, 0.5, 0.1668], ["Si", 0.5, 0.8333, 0.1668], ["Si", 0.5, 0.3333, 0.1668], ["Si", 0.6667, 0.6667, 0.1668], ["Si", 0.8333, 0.0, 0.1668], ["Si", 0.6667, 0.1667, 0.1668], ["Si", 0.8333, 0.5, 0.1668], ["Si", 0.0, 0.8333, 0.1668], ["Si", 0.0, 0.3333, 0.1668], ["C", 1.0, 0.5, 0.1806], ["C", 0.1667, 0.8333, 0.1806], ["C", 0.0, 0.0, 0.1806], ["C", 0.1667, 0.3333, 0.1806], ["C", 0.3333, 0.6667, 0.1806], ["C", 0.3333, 0.1667, 0.1806], ["C", 0.5, 0.5, 0.1806], ["C", 0.6667, 0.8333, 0.1806], ["C", 0.5, 1.0, 0.1806], ["C", 0.6667, 0.3333, 0.1806], ["C", 0.8333, 0.6667, 0.1806], ["C", 0.8333, 0.1667, 0.1806], ["Si", 1.0, 0.5, 0.2224], ["Si", 0.1667, 0.8333, 0.2224], ["Si", 0.0, 0.0, 0.2224], ["Si", 0.1667, 0.3333, 0.2224], ["Si", 0.3333, 0.6667, 0.2224], ["Si", 0.3333, 0.1667, 0.2224], ["Si", 0.5, 0.5, 0.2224], ["Si", 0.6667, 0.8333, 0.2224], ["Si", 0.5, 1.0, 0.2224], ["Si", 0.6667, 0.3333, 0.2224], ["Si", 0.8333, 0.6667, 0.2224], ["Si", 0.8333, 0.1667, 0.2224], ["C", 0.1667, 0.6667, 0.2363], ["C", 0.3333, 0.0, 0.2363], ["C", 0.1667, 0.1667, 0.2363], ["C", 0.3333, 0.5, 0.2363], ["C", 0.5, 0.8333, 0.2363], ["C", 0.5, 0.3333, 0.2363], ["C", 0.6667, 0.6667, 0.2363], ["C", 0.8333, 0.0, 0.2363], ["C", 0.6667, 0.1667, 0.2363], ["C", 0.8333, 0.5, 0.2363], ["C", 0.0, 0.8333, 0.2363], ["C", 0.0, 0.3333, 0.2363], ["H", 0.1667, 0.6667, 0.26], ["H", 0.3333, 0.0, 0.26], ["H", 0.1667, 0.1667, 0.26], ["H", 0.3333, 0.5, 0.26], ["H", 0.5, 0.8333, 0.26], ["H", 0.5, 0.3333, 0.26], ["H", 0.6667, 0.6667, 0.26], ["H", 0.8333, 0.0, 0.26], ["H", 0.6667, 0.1667, 0.26], ["H", 0.8333, 0.5, 0.26], ["H", 0.0, 0.8333, 0.26], ["H", 0.0, 0.3333, 0.26], ["O", 0.842, 0.6755, 0.6411], ["O", 0.3171, 0.2136, 0.7089], ["O", 0.0345, 0.6028, 0.84], ["Ta", 0.3045, 0.9783, 0.7952], ["Ta", 0.9706, 0.6564, 0.6724], ["La", 0.2704, 0.0019, 0.6805], ["O", 0.9943, 0.3563, 0.8186], ["O", 0.7651, 0.6418, 0.856], ["O", 0.2156, 0.1763, 0.9147], ["O", 0.5082, 0.5719, 0.8186], ["O", 0.4154, 0.7045, 0.8705], ["O", 0.8068, 0.9726, 0.748], ["O", 0.0876, 0.4804, 0.7604], ["O", 0.5137, 0.3812, 0.9143], ["O", 0.0172, 0.8358, 0.6907], ["O", 0.316, 0.1641, 0.9635], ["Ta", 0.6761, 0.1697, 0.6679], ["La", 0.7573, 0.206, 0.844], ["O", 0.9845, 0.5218, 0.9668], ["O", 0.3153, 0.6609, 0.962], ["O", 0.4846, 0.0112, 0.8042], ["La", 0.7007, 0.5355, 0.8101], ["O", 0.816, 0.6654, 0.9651], ["La", 0.8462, 0.451, 0.7347], ["O", 0.1464, 0.6342, 0.9017], ["La", 0.4033, 0.168, 0.865], ["Ta", 0.0615, 0.5481, 0.8001], ["O", 0.7865, 0.545, 0.6913], ["La", 0.5269, 0.4026, 0.6784], ["O", 0.8833, 0.5216, 0.7846], ["Ta", 0.4875, 0.8054, 0.6691], ["O", 0.3482, 0.1774, 0.6433], ["O", 0.9888, 0.8819, 0.9151], ["O", 0.8216, 0.4995, 0.9123], ["La", 0.8475, 0.9063, 0.6775], ["Ta", 0.3846, 0.2436, 0.7486], ["O", 0.3525, 0.039, 0.7505], ["O", 0.7362, 0.9801, 0.8145], ["Ta", 0.1719, 0.9935, 0.9351], ["O", 0.6607, 0.9939, 0.6873], ["O", 0.5133, 0.0035, 0.6419], ["La", 0.6976, 0.1665, 0.9244], ["O", 0.3463, 0.6846, 0.6408], ["O", 0.2775, 0.9585, 0.9077], ["La", 0.2842, 0.6388, 0.7299], ["La", 0.252, 0.3434, 0.8082], ["O", 0.1463, 0.8074, 0.643], ["O", 0.3048, 0.474, 0.9131], ["La", 0.3775, 0.7945, 0.917], ["O", 0.5738, 0.0944, 0.8819], ["O", 0.3735, 0.8468, 0.6959], ["O", 0.6696, 0.3527, 0.9637], ["O", 0.9824, 0.1529, 0.69], ["La", 0.5274, 0.5675, 0.8722], ["O", 0.0035, 0.0007, 0.6409], ["O", 0.6612, 0.3123, 0.6417], ["O", 0.9178, 0.3054, 0.8882], ["O", 0.3165, 0.3427, 0.8565], ["O", 0.3483, 0.1911, 0.7919], ["O", 0.8385, 0.1765, 0.6403], ["O", 0.4974, 0.4847, 0.9643], ["O", 0.6187, 0.3139, 0.8401], ["Ta", 0.0284, 0.3256, 0.6697], ["La", 0.5862, 0.018, 0.7402], ["O", 0.0604, 0.6152, 0.7035], ["O", 0.1687, 0.8603, 0.9641], ["O", 0.5789, 0.3745, 0.7458], ["La", 0.0565, 0.4292, 0.9336], ["O", 0.6536, 0.8341, 0.6411], ["O", 0.8574, 0.192, 0.963], ["O", 0.8461, 0.3067, 0.6884], ["La", 0.9759, 0.7067, 0.8774], ["La", 0.0203, 0.2351, 0.7407], ["O", 0.1895, 0.3366, 0.9647], ["O", 0.1961, 0.7718, 0.7887], ["O", 0.7996, 0.2275, 0.7487], ["O", 0.2499, 0.5689, 0.8143], ["O", 0.9901, 0.9906, 0.9634], ["Ta", 0.6949, 0.5091, 0.9371], ["O", 0.763, 0.9762, 0.9125], ["O", 0.51, 0.0035, 0.9605], ["O", 0.4707, 0.7929, 0.7611], ["Ta", 0.8541, 0.9561, 0.7869], ["O", 0.6932, 0.6791, 0.9175], ["O", 0.1577, 0.3373, 0.64], ["Ta", 0.8116, 0.8685, 0.9348], ["O", 0.5486, 0.1753, 0.6949], ["O", 0.0003, 0.4959, 0.644], ["La", 0.156, 0.4854, 0.8645], ["O", 0.6788, 0.8374, 0.9656], ["O", 0.5016, 0.5071, 0.6403], ["La", 0.4752, 0.7739, 0.8128], ["O", 0.2916, 0.3552, 0.7559], ["O", 0.8461, 0.7837, 0.7929], ["O", 0.4961, 0.6765, 0.6941], ["O", 0.0401, 0.1176, 0.7869], ["Ta", 0.3355, 0.3495, 0.9359], ["O", 0.153, 0.4244, 0.6998], ["O", 0.2358, 0.9814, 0.8332]]}, "structure_after_r2scan": {"lattice_angstrom": [[9.228, 5.328, 0.0], [-9.228, 5.328, 0.0], [0.0, 0.0, 45.286]], "sites_fractional": [["Si", 0.0008, 0.4986, 0.6065], ["Si", 0.1623, 0.8272, 0.6064], ["Si", 0.0024, 0.9994, 0.6055], ["Si", 0.1678, 0.333, 0.6039], ["Si", 0.3343, 0.667, 0.6044], ["Si", 0.3361, 0.1685, 0.6071], ["Si", 0.5013, 0.5008, 0.6049], ["Si", 0.666, 0.8324, 0.6044], ["Si", 0.5009, 0.9989, 0.6047], ["Si", 0.6663, 0.3308, 0.6048], ["Si", 0.8346, 0.6685, 0.6052], ["Si", 0.8362, 0.1663, 0.6037], ["C", 0.1659, 0.6641, 0.5918], ["C", 0.3319, 0.9978, 0.5931], ["C", 0.1695, 0.1669, 0.5917], ["C", 0.3342, 0.5005, 0.5912], ["C", 0.5003, 0.8334, 0.5907], ["C", 0.5012, 0.3329, 0.5916], ["C", 0.668, 0.6674, 0.5912], ["C", 0.8343, 0.999, 0.5913], ["C", 0.6674, 0.1653, 0.591], ["C", 0.834, 0.4991, 0.5924], ["C", 0.0012, 0.8329, 0.591], ["C", 0.0009, 0.3341, 0.591], ["Si", 0.166, 0.6659, 0.5499], ["Si", 0.3325, 0.9994, 0.5504], ["Si", 0.1675, 0.1665, 0.5499], ["Si", 0.3334, 0.5001, 0.5495], ["Si", 0.5, 0.8334, 0.5493], ["Si", 0.5, 0.333, 0.5498], ["Si", 0.6671, 0.6669, 0.5496], ["Si", 0.8335, 0.9995, 0.5496], ["Si", 0.6665, 0.1663, 0.5494], ["Si", 0.8335, 0.4998, 0.5501], ["Si", 0.0004, 0.8333, 0.5497], ["Si", 0.0001, 0.3339, 0.5494], ["C", 0.1667, 0.5, 0.5358], ["C", 0.3333, 0.8333, 0.5358], ["C", 0.1667, 1.0, 0.5358], ["C", 0.3333, 0.3333, 0.5358], ["C", 0.5, 0.6667, 0.5358], ["C", 0.5, 0.1667, 0.5358], ["C", 0.6667, 0.5, 0.5358], ["C", 0.8333, 0.8333, 0.5358], ["C", 0.6667, 1.0, 0.5358], ["C", 0.8333, 0.3333, 0.5358], ["C", 0.0, 0.6667, 0.5358], ["C", 0.0, 0.1667, 0.5358], ["Si", 0.1667, 0.5, 0.4939], ["Si", 0.3333, 0.8333, 0.4939], ["Si", 0.1667, 1.0, 0.4939], ["Si", 0.3333, 0.3333, 0.4939], ["Si", 0.5, 0.6667, 0.4939], ["Si", 0.5, 0.1667, 0.4939], ["Si", 0.6667, 0.5, 0.4939], ["Si", 0.8333, 0.8333, 0.4939], ["Si", 0.6667, 1.0, 0.4939], ["Si", 0.8333, 0.3333, 0.4939], ["Si", 0.0, 0.6667, 0.4939], ["Si", 0.0, 0.1667, 0.4939], ["C", 0.1667, 0.6667, 0.48], ["C", 0.3333, 0.0, 0.48], ["C", 0.1667, 0.1667, 0.48], ["C", 0.3333, 0.5, 0.48], ["C", 0.5, 0.8333, 0.48], ["C", 0.5, 0.3333, 0.48], ["C", 0.6667, 0.6667, 0.48], ["C", 0.8333, 0.0, 0.48], ["C", 0.6667, 0.1667, 0.48], ["C", 0.8333, 0.5, 0.48], ["C", 0.0, 0.8333, 0.48], ["C", 0.0, 0.3333, 0.48], ["Si", 0.1667, 0.6667, 0.4383], ["Si", 0.3333, 0.0, 0.4383], ["Si", 0.1667, 0.1667, 0.4383], ["Si", 0.3333, 0.5, 0.4383], ["Si", 0.5, 0.8333, 0.4383], ["Si", 0.5, 0.3333, 0.4383], ["Si", 0.6667, 0.6667, 0.4383], ["Si", 0.8333, 0.0, 0.4383], ["Si", 0.6667, 0.1667, 0.4383], ["Si", 0.8333, 0.5, 0.4383], ["Si", 0.0, 0.8333, 0.4383], ["Si", 0.0, 0.3333, 0.4383], ["C", 1.0, 0.5, 0.4246], ["C", 0.1667, 0.8333, 0.4246], ["C", 0.0, 0.0, 0.4246], ["C", 0.1667, 0.3333, 0.4246], ["C", 0.3333, 0.6667, 0.4246], ["C", 0.3333, 0.1667, 0.4246], ["C", 0.5, 0.5, 0.4246], ["C", 0.6667, 0.8333, 0.4246], ["C", 0.5, 1.0, 0.4246], ["C", 0.6667, 0.3333, 0.4246], ["C", 0.8333, 0.6667, 0.4246], ["C", 0.8333, 0.1667, 0.4246], ["Si", 1.0, 0.5, 0.3827], ["Si", 0.1667, 0.8333, 0.3827], ["Si", 0.0, 0.0, 0.3827], ["Si", 0.1667, 0.3333, 0.3827], ["Si", 0.3333, 0.6667, 0.3827], ["Si", 0.3333, 0.1667, 0.3827], ["Si", 0.5, 0.5, 0.3827], ["Si", 0.6667, 0.8333, 0.3827], ["Si", 0.5, 1.0, 0.3827], ["Si", 0.6667, 0.3333, 0.3827], ["Si", 0.8333, 0.6667, 0.3827], ["Si", 0.8333, 0.1667, 0.3827], ["C", 0.1667, 0.6667, 0.3688], ["C", 0.3333, 0.0, 0.3688], ["C", 0.1667, 0.1667, 0.3688], ["C", 0.3333, 0.5, 0.3688], ["C", 0.5, 0.8333, 0.3688], ["C", 0.5, 0.3333, 0.3688], ["C", 0.6667, 0.6667, 0.3688], ["C", 0.8333, 0.0, 0.3688], ["C", 0.6667, 0.1667, 0.3688], ["C", 0.8333, 0.5, 0.3688], ["C", 0.0, 0.8333, 0.3688], ["C", 0.0, 0.3333, 0.3688], ["H", 0.1667, 0.6667, 0.3452], ["H", 0.3333, 0.0, 0.3452], ["H", 0.1667, 0.1667, 0.3452], ["H", 0.3333, 0.5, 0.3452], ["H", 0.5, 0.8333, 0.3452], ["H", 0.5, 0.3333, 0.3452], ["H", 0.6667, 0.6667, 0.3452], ["H", 0.8333, 0.0, 0.3452], ["H", 0.6667, 0.1667, 0.3452], ["H", 0.8333, 0.5, 0.3452], ["H", 0.0, 0.8333, 0.3452], ["H", 0.0, 0.3333, 0.3452], ["Si", 0.9972, 0.5053, 0.0016], ["Si", 0.1661, 0.8345, 0.0003], ["Si", 0.9952, 0.9974, 0.0], ["Si", 0.1688, 0.3331, 0.0012], ["Si", 0.3296, 0.6663, 0.9973], ["Si", 0.3301, 0.163, 0.0003], ["Si", 0.4977, 0.4979, 0.0008], ["Si", 0.6647, 0.8327, 0.0012], ["Si", 0.5019, 0.9994, 0.9966], ["Si", 0.6653, 0.3331, 0.0009], ["Si", 0.83, 0.665, 0.0014], ["Si", 0.8379, 0.172, 0.9987], ["C", 0.1673, 0.6696, 0.0138], ["C", 0.3354, 1.0, 0.013], ["C", 0.1636, 0.1634, 0.0138], ["C", 0.3335, 0.5016, 0.0135], ["C", 0.4973, 0.8324, 0.0125], ["C", 0.4968, 0.3305, 0.0139], ["C", 0.6637, 0.6652, 0.0144], ["C", 0.8324, 0.0017, 0.0136], ["C", 0.6672, 0.1665, 0.0125], ["C", 0.8288, 0.4994, 0.0152], ["C", 0.9978, 0.8324, 0.0138], ["C", 0.0029, 0.3371, 0.0136], ["Si", 0.1675, 0.6676, 0.0554], ["Si", 0.3344, 1.0, 0.0551], ["Si", 0.1658, 0.1656, 0.0557], ["Si", 0.3335, 0.501, 0.0554], ["Si", 0.4988, 0.8331, 0.0548], ["Si", 0.4992, 0.3324, 0.0557], ["Si", 0.6657, 0.666, 0.0559], ["Si", 0.8333, 0.0007, 0.0554], ["Si", 0.6665, 0.166, 0.0549], ["Si", 0.8323, 0.4998, 0.0562], ["Si", 0.9996, 0.833, 0.0556], ["Si", 0.0005, 0.3339, 0.0555], ["C", 0.1667, 0.5, 0.0694], ["C", 0.3333, 0.8333, 0.0694], ["C", 0.1667, 1.0, 0.0694], ["C", 0.3333, 0.3333, 0.0694], ["C", 0.5, 0.6667, 0.0694], ["C", 0.5, 0.1667, 0.0694], ["C", 0.6667, 0.5, 0.0694], ["C", 0.8333, 0.8333, 0.0694], ["C", 0.6667, 1.0, 0.0694], ["C", 0.8333, 0.3333, 0.0694], ["C", 0.0, 0.6667, 0.0694], ["C", 0.0, 0.1667, 0.0694], ["Si", 0.1667, 0.5, 0.1112], ["Si", 0.3333, 0.8333, 0.1112], ["Si", 0.1667, 1.0, 0.1112], ["Si", 0.3333, 0.3333, 0.1112], ["Si", 0.5, 0.6667, 0.1112], ["Si", 0.5, 0.1667, 0.1112], ["Si", 0.6667, 0.5, 0.1112], ["Si", 0.8333, 0.8333, 0.1112], ["Si", 0.6667, 1.0, 0.1112], ["Si", 0.8333, 0.3333, 0.1112], ["Si", 0.0, 0.6667, 0.1112], ["Si", 0.0, 0.1667, 0.1112], ["C", 0.1667, 0.6667, 0.1251], ["C", 0.3333, 0.0, 0.1251], ["C", 0.1667, 0.1667, 0.1251], ["C", 0.3333, 0.5, 0.1251], ["C", 0.5, 0.8333, 0.1251], ["C", 0.5, 0.3333, 0.1251], ["C", 0.6667, 0.6667, 0.1251], ["C", 0.8333, 0.0, 0.1251], ["C", 0.6667, 0.1667, 0.1251], ["C", 0.8333, 0.5, 0.1251], ["C", 0.0, 0.8333, 0.1251], ["C", 0.0, 0.3333, 0.1251], ["Si", 0.1667, 0.6667, 0.1668], ["Si", 0.3333, 0.0, 0.1668], ["Si", 0.1667, 0.1667, 0.1668], ["Si", 0.3333, 0.5, 0.1668], ["Si", 0.5, 0.8333, 0.1668], ["Si", 0.5, 0.3333, 0.1668], ["Si", 0.6667, 0.6667, 0.1668], ["Si", 0.8333, 0.0, 0.1668], ["Si", 0.6667, 0.1667, 0.1668], ["Si", 0.8333, 0.5, 0.1668], ["Si", 0.0, 0.8333, 0.1668], ["Si", 0.0, 0.3333, 0.1668], ["C", 1.0, 0.5, 0.1806], ["C", 0.1667, 0.8333, 0.1806], ["C", 0.0, 0.0, 0.1806], ["C", 0.1667, 0.3333, 0.1806], ["C", 0.3333, 0.6667, 0.1806], ["C", 0.3333, 0.1667, 0.1806], ["C", 0.5, 0.5, 0.1806], ["C", 0.6667, 0.8333, 0.1806], ["C", 0.5, 1.0, 0.1806], ["C", 0.6667, 0.3333, 0.1806], ["C", 0.8333, 0.6667, 0.1806], ["C", 0.8333, 0.1667, 0.1806], ["Si", 1.0, 0.5, 0.2224], ["Si", 0.1667, 0.8333, 0.2224], ["Si", 0.0, 0.0, 0.2224], ["Si", 0.1667, 0.3333, 0.2224], ["Si", 0.3333, 0.6667, 0.2224], ["Si", 0.3333, 0.1667, 0.2224], ["Si", 0.5, 0.5, 0.2224], ["Si", 0.6667, 0.8333, 0.2224], ["Si", 0.5, 1.0, 0.2224], ["Si", 0.6667, 0.3333, 0.2224], ["Si", 0.8333, 0.6667, 0.2224], ["Si", 0.8333, 0.1667, 0.2224], ["C", 0.1667, 0.6667, 0.2363], ["C", 0.3333, 0.0, 0.2363], ["C", 0.1667, 0.1667, 0.2363], ["C", 0.3333, 0.5, 0.2363], ["C", 0.5, 0.8333, 0.2363], ["C", 0.5, 0.3333, 0.2363], ["C", 0.6667, 0.6667, 0.2363], ["C", 0.8333, 0.0, 0.2363], ["C", 0.6667, 0.1667, 0.2363], ["C", 0.8333, 0.5, 0.2363], ["C", 0.0, 0.8333, 0.2363], ["C", 0.0, 0.3333, 0.2363], ["H", 0.1667, 0.6667, 0.26], ["H", 0.3333, 0.0, 0.26], ["H", 0.1667, 0.1667, 0.26], ["H", 0.3333, 0.5, 0.26], ["H", 0.5, 0.8333, 0.26], ["H", 0.5, 0.3333, 0.26], ["H", 0.6667, 0.6667, 0.26], ["H", 0.8333, 0.0, 0.26], ["H", 0.6667, 0.1667, 0.26], ["H", 0.8333, 0.5, 0.26], ["H", 0.0, 0.8333, 0.26], ["H", 0.0, 0.3333, 0.26], ["O", 0.8423, 0.6733, 0.6412], ["O", 0.3247, 0.2053, 0.7099], ["O", 0.0468, 0.6031, 0.8399], ["Ta", 0.3074, 0.9678, 0.7969], ["Ta", 0.9718, 0.6513, 0.6719], ["La", 0.2712, 0.9982, 0.6799], ["O", 0.9745, 0.3432, 0.819], ["O", 0.7573, 0.6175, 0.8543], ["O", 0.2103, 0.1666, 0.9146], ["O", 0.5003, 0.5485, 0.818], ["O", 0.4126, 0.6911, 0.869], ["O", 0.8084, 0.9601, 0.7445], ["O", 0.0866, 0.4719, 0.7599], ["O", 0.5098, 0.3702, 0.9146], ["O", 0.0195, 0.8311, 0.6905], ["O", 0.3145, 0.1587, 0.9633], ["Ta", 0.6781, 0.1681, 0.6675], ["La", 0.7458, 0.1746, 0.8447], ["O", 0.9837, 0.5184, 0.9667], ["O", 0.3171, 0.6599, 0.9614], ["O", 0.4774, 0.9953, 0.8121], ["La", 0.686, 0.5027, 0.8088], ["O", 0.8139, 0.6602, 0.9647], ["La", 0.8486, 0.4454, 0.7344], ["O", 0.1444, 0.6259, 0.901], ["La", 0.3968, 0.1446, 0.8656], ["Ta", 0.0577, 0.5329, 0.8004], ["O", 0.7879, 0.5403, 0.691], ["La", 0.526, 0.3979, 0.6785], ["O", 0.8882, 0.5217, 0.784], ["Ta", 0.4893, 0.8024, 0.6689], ["O", 0.3482, 0.1744, 0.6433], ["O", 0.9845, 0.8713, 0.9144], ["O", 0.8137, 0.4833, 0.913], ["La", 0.8477, 0.8998, 0.6779], ["Ta", 0.3936, 0.2369, 0.7499], ["O", 0.3582, 0.0311, 0.753], ["O", 0.7277, 0.9613, 0.8105], ["Ta", 0.1659, 0.9852, 0.935], ["O", 0.6635, 0.9907, 0.6864], ["O", 0.5144, 0.0014, 0.6418], ["La", 0.6965, 0.1646, 0.9253], ["O", 0.3474, 0.683, 0.6407], ["O", 0.268, 0.9467, 0.9071], ["La", 0.2826, 0.6349, 0.7295], ["La", 0.2477, 0.3134, 0.8097], ["O", 0.1462, 0.8056, 0.6427], ["O", 0.2986, 0.4612, 0.9123], ["La", 0.3788, 0.7929, 0.9152], ["O", 0.5597, 0.0631, 0.8851], ["O", 0.3756, 0.8447, 0.6957], ["O", 0.666, 0.3457, 0.9641], ["O", 0.9854, 0.148, 0.6901], ["La", 0.5237, 0.551, 0.8713], ["O", 0.0019, 0.9976, 0.6409], ["O", 0.6609, 0.31, 0.6416], ["O", 0.9154, 0.2949, 0.8887], ["O", 0.3211, 0.3223, 0.8572], ["O", 0.3749, 0.1951, 0.7935], ["O", 0.8415, 0.1764, 0.6403], ["O", 0.4963, 0.4807, 0.9639], ["O", 0.6206, 0.2916, 0.8417], ["Ta", 0.0306, 0.3205, 0.6704], ["La", 0.5944, 0.0101, 0.7388], ["O", 0.0621, 0.6096, 0.703], ["O", 0.1666, 0.8544, 0.964], ["O", 0.5864, 0.3754, 0.7467], ["La", 0.0557, 0.425, 0.9339], ["O", 0.6555, 0.8325, 0.6409], ["O", 0.8571, 0.1894, 0.9631], ["O", 0.8501, 0.3046, 0.6881], ["La", 0.965, 0.6863, 0.8775], ["La", 0.0245, 0.2262, 0.7413], ["O", 0.1872, 0.3323, 0.9646], ["O", 0.2071, 0.7615, 0.7906], ["O", 0.8024, 0.2196, 0.7482], ["O", 0.2411, 0.5376, 0.8136], ["O", 0.9882, 0.9849, 0.9629], ["Ta", 0.6894, 0.5008, 0.9375], ["O", 0.7635, 0.9686, 0.9122], ["O", 0.5103, 0.0016, 0.9604], ["O", 0.4707, 0.7866, 0.7606], ["Ta", 0.8445, 0.9316, 0.7838], ["O", 0.6913, 0.6697, 0.9166], ["O", 0.1584, 0.3352, 0.6401], ["Ta", 0.8089, 0.8591, 0.9345], ["O", 0.5555, 0.1744, 0.6956], ["O", 0.0012, 0.4965, 0.6438], ["La", 0.15, 0.4726, 0.8644], ["O", 0.677, 0.8325, 0.9652], ["O", 0.5027, 0.5034, 0.6404], ["La", 0.4637, 0.7512, 0.812], ["O", 0.2885, 0.3353, 0.7575], ["O", 0.8192, 0.7519, 0.7888], ["O", 0.5002, 0.6746, 0.6939], ["O", 0.0343, 0.0902, 0.7859], ["Ta", 0.3316, 0.3402, 0.9358], ["O", 0.158, 0.4181, 0.7004], ["O", 0.2207, 0.9812, 0.8317]]}, "definitions": "The barrier for holes is the channel's valence edge less the insulator's, and that for electrons is the insulator's conduction edge less the channel's. By our own rule, the glass's valence edge passes over one filled level for every 20 anions, which in oxides usually puts it 0.2 to 0.7 eV under the highest, and with nitrogen can put it further. Its conduction edge passes over up to as many empty levels that are spread over fewer than ten atoms.", "run_times": ["r²SCAN and HSE06 on the channel's crystal (8 atoms): 8 s on 16 vCPUs (Intel Xeon).", "melt, quench and vibrations of the glass with PET-MAD, 6 runs (93 atoms): 707 to 1,874 s each on 4 vCPUs (AMD EPYC, Intel Xeon).", "r²SCAN relaxation of the glass in the DFT code, 6 runs (93 atoms): 169 to 746 s each on 16 vCPUs (AMD EPYC, Intel Xeon).", "levels of the glass in the DFT code, once with HSE06 and twice with dielectric-dependent PBE0, 6 runs (93 atoms): 213 to 417 s each on 16 vCPUs (AMD EPYC, Intel Xeon).", "melt and quench of the insulator on the channel with PET-MAD, 10 runs (267 atoms): 1,206 to 1,917 s each on 16 vCPUs (AMD EPYC).", "r²SCAN relaxation of the stack in the DFT code, 10 runs (363 atoms): 194 to 410 s each on 16 vCPUs (AMD EPYC, Intel Xeon)."]}